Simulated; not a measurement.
{"formula": "C8H12Cl2CuN6", "space_group": "P2_1/c", "property": "refractive index and optical absorption", "method": {"name": "r²SCAN+rVV10 by independent particles, moved to HSE06's gap, without excitons, local fields, phonons or spin–orbit coupling", "program": "dft", "known_error": "We have no test on magnets, and in our tests on 54 other crystals with direct gaps over 1.2 eV, it missed the refractive index measured below the gap by 3% on average."}, "notes": ["The onsets share the error of HSE06's gap. In our tests on 44 magnetic insulators of 3d metals, HSE06 missed the measured gap, mostly an edge of absorption, by 0.7 eV on average, and was usually too wide.", "Coordinates of k are in the reciprocal axes of the conventional cell.", "The remaining notes are on the crystal's structure and ground state.", "r²SCAN binds monovalent Cu in halides too weakly against divalent Cu and the metal, by 0.3 to 0.5 eV for each Cu atom in our tests against measurement. So it makes the real CuCl, CuBr and CuI unstable, and halides with less Cu too stable.", "Without a U, the gap in r²SCAN+rVV10 of a compound with moments on an open d shell can be several times too narrow.", "r²SCAN+rVV10 can choose the wrong magnetic order, or give one to a crystal that really has none."], "caution": "Some of these results are doubtful; see the notes after them.", "values": {"refractive_index_at_long_wavelengths": 1.65, "electronic_permittivity": 2.73, "refractive_index_at_589_nm": 1.67, "refractive_index_at_589_nm_by_polarisation": {"perpendicular to the ab plane": 1.58, "along b": 1.69, "along a": 1.75}, "birefringence_at_long_wavelengths": 0.16, "birefringence_at_589_nm": 0.172, "abbe_number": 42, "onset_of_direct_absorption_at_1_per_μm_eV": 4.08, "onset_above_band_gap_eV": 0.5, "onset_of_direct_absorption_at_10_per_μm_eV": 5.32, "direct_absorption_at_589_nm_per_μm": 0, "efficiency_of_an_ideal_solar_cell_0.5_μm_thick_by_direct_absorption_percent": 0.0}, "structure": {"cell": {"a": 7.528, "b": 9.322, "c": 8.795, "beta": 97.04}, "sites": [["Cu", "2a", 0, 0, 0], ["C", "4e", 0.0138, 0.2246, 0.3194], ["C", "4e", 0.2736, 0.1995, 0.901], ["C", "4e", 0.4498, 0.0999, 0.3043], ["C", "4e", 0.4849, 0.524, 0.9166], ["N", "4e", 0.1012, 0.1668, 0.9], ["N", "4e", 0.122, 0.128, 0.2716], ["N", "4e", 0.2872, 0.1784, 0.3251], ["H", "4e", 0.1294, 0.719, 0.2061], ["H", "4e", 0.3873, 0.138, 0.9512], ["H", "4e", 0.3744, 0.6009, 0.8988], ["H", "4e", 0.3956, 0.079, 0.6137], ["H", "4e", 0.4343, 0.0598, 0.1873], ["H", "4e", 0.4416, 0.6781, 0.1809], ["Cl", "4e", 0.2652, 0.6237, 0.4925]], "relaxed_in": "r²SCAN+rVV10", "starting_structure": "a measured one from the Crystallography Open Database"}, "ground_state": {"method": "r²SCAN+rVV10", "program": "dft", "energy_above_hull_meV_per_atom": 230, "magnetic_order": "ferromagnetic", "kind_of_order_is_decided_in_this_method": false}, "notes_on_the_results": {"notes": ["Every transition is moved up by 2.08 eV, which makes the least direct gap 4.08 eV, as in HSE06. The band gap in HSE06 is 3.58 eV, and without a phonon or the flip of a spin nothing is absorbed between the two.", "The transition across r²SCAN+rVV10's least direct gap, at the zone-boundary point k = (0.5, 0, 0), is forbidden or nearly so: its Kane energy 2|p|²/m is under 0.01 eV. No transition at that point up to 3.0 eV higher has a mean Kane energy of 1 eV.", "Some polarisation reaches 1 per μm at 4.08 eV, but from 4.27 to 4.72 eV none does, and only at 5.46 eV do they all. The first polarisation lies along b and the last at 17° from c, 90° apart. In between, the strongest absorption falls back to 0.00 per μm, at 5.17 eV.", "Up to 11 eV, the mean ε₂, smoothed by 0.1 eV, has 5 peaks, of which the lowest in energy and the most prominent are 1.7 at 5.7 eV, 2.8 at 8.1 eV, 2.1 at 8.7 eV and 1.7 at 9.6 eV.", "The shift exceeds the gap that it corrects, so the strength of the absorption near the edge is uncertain. Where that absorption is strong, the index is uncertain too, even at long wavelengths. In a magnet one shift for all transitions is crude, and those within an ion's own shell, which colour many such crystals, are missing. Local fields would lower the index and the absorption most for light polarised perpendicular to its chains.", "A weaker band lies below the main absorption, and the onset at 1 per μm may be either's.", "The remaining notes are on the crystal's structure and ground state.", "The magnetic order is undecided, since the lowest states are too close to rank with confidence.", "The gap depends on the order: in r²SCAN+rVV10 and on the same k-points, another state, with opposed spins and no net moment, has a gap that is 0.07 eV wider."]}, "run_times": {"this_property": ["HSE06 single point with band energies (58 atoms, 16 k-points, bands at 4 k-points, spin-polarised): 77 s on 32 vCPUs (AMD EPYC).", "r²SCAN+rVV10 single point with independent-particle optics, 2 runs (58 atoms, 72 k-points, spin-polarised): 2.1 min (1 k-point for the optics, 76 empty bands) and 34 min (145 empty bands, k·p interpolation between the k-points) on 16 vCPUs (AMD EPYC).", "Together these used 10 vCPU-hours."]}}